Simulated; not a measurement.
{"formula": "Sr3Mg3Ag8", "space_group": "Immm", "property": "optical response and colour of a metal", "method": {"name": "r²SCAN", "program": "dft", "known_error": "In our tests on 21 metals, its reflectance near 633 nm missed the measured one by 4 percentage points in the median, but by 19 to 28 in copper, TiN and AuAl₂, and in an earlier test by 38 in VN."}, "notes": ["The spectrum is that of independent particles, without local fields or spin–orbit coupling. The free electrons' damping isn't calculated, but taken as 0.1 eV. The transitions between bands are smeared by 0.1 eV, and their lifetimes, which would smooth peaks and dips, are left out.", "A reflectance is a flat surface's at normal incidence, and the colour is that of its mirror reflection in daylight. They and ε are means over polarisations. The film is free-standing and has that mean ε, and the sunlight is AM1.5G. The sphere is far smaller than the wavelength, and a value for a range is a mean over photon energy.", "r²SCAN puts the filled d bands of Ag too high, so any transitions from them begin too low, in a true metal by some tenths of an eV.", "The lowest plasmon is taken as the first energy at which ε₁ rises through zero with an ε₂ under 2, or under 5 if that zero is sharp. The strongest peak of energy loss can lie far higher. Over 8 eV ε₁ often grazes zero, so the plasmon can be many eV wide, and another zero could have counted. Its energy hasn't been tested against measurement."], "values": {"unscreened_plasma_energy_of_free_electrons_eV": 4.66, "least_unscreened_plasma_energy_over_polarisations_eV": 4.24, "polarisation_of_plasmon_and_onset": "along a", "lowest_plasmon_eV": 8.01, "interband_onset_eV": null, "reflectance_percent": {"450 nm": 75, "550 nm": 78, "633 nm": 79, "650 nm": 79}, "permittivity_at_633_nm": {"ε1": -16, "ε2": 9.4}, "interband_ε2": {"0.5 eV": 99, "0.75 eV": 52, "1 eV": 42, "1.25 eV": 27, "1.5 eV": 18, "2 eV": 8.7, "3 eV": 3.0, "5 eV": 3.2}, "plasmonic_quality_−ε1/ε2_at_633_nm": 1.7, "colour_CIELAB": {"L*": 90, "a*": 0, "b*": 2, "C*": 2}, "sunlight_absorbed_by_an_opaque_piece_percent": 21, "daylight_through_a_10_nm_film_percent": 39, "width_of_hyperbolic_range_eV": 0.0, "absorption_of_a_small_sphere_in_water_um2_per_um3": {"400 to 700 nm": 26, "700 to 1350 nm": 3.1}, "mean_interband_ε2_from_800_to_2500_nm": 43}, "structure": {"cell": {"a": 4.772, "b": 9.831, "c": 14.095}, "sites": [["Sr", "2a", 0, 0, 0], ["Sr", "4i", 0, 0, 0.292], ["Mg", "2d", 0.5, 0, 0.5], ["Mg", "4h", 0, 0.2076, 0.5], ["Ag", "8l", 0, 0.2855, 0.1289], ["Ag", "8l", 0, 0.3549, 0.3312]], "relaxed_in": "r²SCAN", "starting_structure": "a calculated one from the Alexandria database"}, "ground_state": {"method": "r²SCAN", "program": "dft", "energy_above_hull_meV_per_atom": 41, "magnetic_order": "none"}, "notes_on_the_results": {"notes": ["The free electrons' plasma energy is 4.66 eV (5.4 along a, 4.2 along b and 4.2 along c). The plasmon is given for light polarised along a, where the crystal conducts best. That polarisation's ε₁ first rises through zero at 4.22 eV, but with an ε₂ of 2.2 that is too damped to count as a plasmon. With such a loss a zero counts only if its width is under a fifth of its energy, and this one's width is 2.07 eV. The lowest zero that is sharp, or has little loss, is the plasmon at 8.01 eV. By axis, the lowest plasmons are: none under 8 eV (a zero at 4.22 eV is too damped) along a, 7.66 eV (a zero at 4.42 eV is too damped) along b and none under 8 eV (a zero at 4.76 eV is too damped) along c.", "Up to 8 eV, the mean ε₂ of the transitions between bands has a local peak of 3.3 at 5.2 eV. For light polarised along a, the ε₂ of the transitions between bands is already over 1 at 0.3 eV, the lowest energy that is looked at, so no onset is given. A clear window, in which it stays under 1 just above the plasmon, is looked for only where the plasmon lies under 5 eV.", "Between 0.5 and 5 eV, a small sphere of it in water absorbs with its most prominent peak at 3.62 eV, where its cross-section for each volume is 179 μm² per μm³ and ε is −3.2 + 1.9i for the polarisation that absorbs most. The sphere's plasmon needs ε₁ near −3.5 and a small ε₂.", "From 4.23 eV to 4.76 eV, ε₁ is negative for one polarisation and positive for another, and that is the widest of several such stretches. But to count as hyperbolic it has to be larger in size than ε₂ in both, and no such range is 0.05 eV wide. Within that stretch it comes nearest at 4.54 eV, where ε is 0.39 + 3.0i along a, 0.42 + 2.4i along b and −0.37 + 2.1i along c."]}, "run_times": {"this_property": ["r²SCAN single point with independent-particle optics (14 atoms, 189 k-points, 216 bands, k·p interpolation between the k-points): 5.3 min on 4 vCPUs (Intel Xeon)."]}}